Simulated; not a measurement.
{"material": "amorphous SiO₂/largely crystalline HfO₂ with an oxide layer of 75% C and 25% La", "family": "dipole layers between amorphous silica and largely crystalline hafnia", "design": {"dopant": "La", "codopant": "C", "share": 75}, "added_cations_1e14_per_cm2": {"C": 5.44, "La": 1.81}, "method": "Learned potentials made this structure. NEP89 quenched the two films, and PET-MAD relaxed them, and then, with every mass set to 25 u, melted the middle of the stack at 5000 K, held it at 3200 K for 4.5 ps, cooled it to 1400 K in 9 ps and then to 100 K, and relaxed it. r²SCAN at 500 eV (PAW, Γ point, dipole correction) then relaxed it for up to 12 steps, towards 0.12 eV/Å. Atoms tagged 0 stayed where the potentials put them, and those tagged 2 moved as one body. The undoped stacks' and crystalline oxides' values were calculated beforehand in the DFT code, with the same PAW files. A threshold shift is the vacuum step of a blank, which is the same stack with a layer of HfO₂, less this stack's. In trials with C alone, no chain of bonds joined the silica to the hafnia in 12 of 16 cells. The shift of such a cell is that of two separate faces with the oxide between them, and not of a bonded gate stack. About half of the carbon was free CO₂.", "check_against_measurements": "This method missed its check: for six elements, differences between mean shifts were 0.32 V off, where 0.25 was allowed and predicting no change gives 0.44. That supports a large change's direction, and not its size. The other quantities are unchecked.", "limits": "There is no silicon channel, gate metal or fixed charge, and the layer was put at the interface by hand. The potentials have no explicit long-range electrostatics. PET-MAD's energies favour large dipoles more than r²SCAN's do, so it probably exaggerates differences between layers. The slab's free faces can set its gap. The melt's height is fixed by an assumed volume for each oxide, which the added thickness mostly repeats.", "note": "This is one small glass. Its step scatters from glass to glass by 0.6 to 1.2 V, depending on the layer, so only the mean of many is a prediction. A state's shares are as the DFT code divides it among the atoms, and another division would give other shares.", "zero_of_the_shifts": "The blank only adds HfO₂ to HfO₂, which should shift nothing, yet its vacuum step lies 0.26 ± 0.05 V from that of the stack with no layer, for an unknown cause. So the zero of these shifts is unsure by about that much, and those from the blank were mostly more negative than the measured ones.", "r2SCAN": {"vacuum_step_hafnia_less_silica_eV": -2.555, "slab_gap_eV": 3.018, "highest_filled_state_shares": {"O": 0.94, "Si": 0.05, "Hf": 0.0, "La": 0.01, "C": 0.0}, "lowest_empty_state_shares": {"O": 0.4, "Si": 0.0, "Hf": 0.6, "La": 0.0, "C": 0.0}, "threshold_shift_V": 1.587, "largest_force_left_eV_per_angstrom": 0.084, "dopants": {"C": {"effective_coordination_number": 2.48, "oxygen_bond_angstrom": 1.221, "share_of_its_oxygens_on_Si": 0.0, "share_of_its_oxygens_on_Hf": 0.4}, "La": {"effective_coordination_number": 3.85, "oxygen_bond_angstrom": 2.319, "share_of_its_oxygens_on_Si": 0.22, "share_of_its_oxygens_on_Hf": 0.44}}, "Si_O_Si_bridges": 47, "oxygens_on_one_Si": 2, "O_O_bonds": 0}, "structure_from_the_learned_potentials": {"cell_angstrom": [10.5, 10.5, 30.0], "elements": "O O O Si O O Si O O Si Si Si O O Si Si O Si O Si O Si Si Si O O Si O Si O O O Si Si O O Si O O Si O O Si O O O O O O O O O O Si O Si Si O O Si O O O O O O O O Si O O O O Hf Hf O O O O O O O O Hf Hf O O Hf O O O Hf O O O O Hf Hf O O O O Hf O Hf O O O Hf O Hf Hf O O O O O Hf Hf Hf O O O Hf Hf O O Hf O Hf O O O Hf O Hf O O O O Hf O Hf O O O La O O La O C O C C O O O O O C O C O C O O", "tags": "01101111001111000100001000001101110101111011110100001100111001111000101021211221222121121211111111222211122221221211122112212211122222112112221111111111111111111111111", "positions_angstrom": [[9.99, 1.163, 5.265], [6.772, 1.3, 10.607], [4.353, 9.129, 12.863], [6.334, 0.602, 7.054], [10.208, 8.268, 9.211], [7.7, 5.416, 12.281], [8.188, 3.981, 11.746], [0.489, 9.403, 11.308], [8.33, 4.993, 7.757], [7.31, 4.896, 9.021], [0.066, 1.551, 9.065], [4.281, 8.508, 9.767], [8.304, 9.57, 10.574], [0.48, 2.634, 10.122], [10.016, 8.405, 7.645], [2.273, 7.023, 6.875], [2.165, 5.665, 5.977], [7.648, 6.767, 11.392], [5.89, 4.426, 8.341], [10.462, 2.546, 6.054], [2.137, 4.033, 8.046], [7.879, 7.685, 5.831], [3.594, 3.974, 11.665], [8.198, 4.75, 6.14], [9.816, 9.944, 7.144], [5.176, 10.099, 6.502], [4.969, 8.501, 6.724], [7.59, 0.715, 6.036], [5.992, 2.123, 11.731], [7.225, 6.311, 9.857], [8.616, 7.689, 7.269], [4.03, 4.406, 13.119], [0.661, 3.853, 11.1], [9.666, 8.686, 10.668], [2.608, 6.528, 8.4], [7.904, 3.862, 10.133], [9.007, 10.452, 5.819], [2.018, 3.494, 11.906], [3.454, 4.905, 10.312], [7.748, 0.368, 9.785], [2.735, 0.27, 11.507], [3.49, 7.952, 6.28], [5.044, 7.696, 12.457], [9.163, 7.375, 11.448], [9.075, 1.156, 9.428], [4.8, 3.002, 11.092], [8.546, 9.016, 5.068], [9.803, 3.903, 12.018], [6.987, 0.029, 8.42], [0.841, 7.789, 6.924], [8.214, 6.169, 5.298], [1.482, 3.083, 5.693], [4.438, 7.376, 10.932], [4.292, 10.38, 11.858], [6.249, 7.796, 5.986], [5.566, 3.624, 6.942], [2.288, 5.168, 9.236], [6.64, 7.802, 12.088], [1.161, 0.374, 9.232], [2.477, 4.132, 6.461], [10.492, 2.224, 7.636], [7.21, 2.909, 12.497], [4.927, 9.876, 10.426], [2.682, 8.877, 9.673], [4.83, 6.818, 13.746], [5.664, 2.043, 7.255], [4.088, 3.887, 6.314], [4.992, 8.235, 8.313], [1.772, 9.983, 10.44], [6.736, 4.058, 5.894], [0.915, 5.168, 10.146], [9.41, 3.754, 5.71], [3.59, 0.43, 22.918], [8.842, 0.371, 20.726], [2.177, 5.687, 23.403], [10.242, 2.374, 20.965], [2.271, 9.182, 21.191], [8.798, 2.189, 24.883], [8.8, 9.184, 24.884], [10.092, 9.162, 20.73], [1.062, 0.438, 23.118], [6.313, 3.939, 23.118], [0.74, 9.188, 24.93], [6.434, 2.23, 19.36], [10.094, 0.437, 24.51], [9.806, 5.772, 17.462], [2.379, 3.937, 19.383], [2.178, 9.187, 23.404], [0.181, 9.11, 17.445], [8.799, 5.689, 24.886], [10.222, 5.296, 20.382], [8.891, 3.898, 20.822], [8.22, 3.414, 19.012], [0.34, 3.11, 18.139], [8.232, 7.424, 19.419], [8.782, 8.785, 16.34], [3.212, 7.392, 20.67], [9.22, 1.988, 17.763], [8.841, 7.432, 22.926], [3.548, 9.185, 24.876], [8.842, 0.433, 22.927], [0.74, 2.188, 24.931], [0.989, 9.377, 19.303], [4.832, 6.147, 20.711], [1.007, 5.333, 18.324], [6.314, 0.44, 23.118], [3.588, 3.934, 22.92], [1.06, 3.937, 23.115], [4.841, 7.437, 24.505], [7.73, 5.831, 21.313], [7.43, 9.188, 23.411], [2.176, 2.188, 23.403], [7.524, 9.216, 21.29], [5.988, 2.188, 24.932], [5.162, 0.809, 19.67], [0.126, 2.772, 15.011], [7.599, 2.086, 21.256], [4.841, 0.436, 24.504], [10.094, 3.937, 24.509], [1.323, 2.18, 19.705], [2.762, 2.163, 21.249], [1.063, 7.437, 23.117], [6.315, 7.439, 23.12], [3.722, 4.205, 20.849], [4.841, 3.937, 24.504], [5.988, 5.687, 24.932], [7.945, 0.804, 18.948], [6.404, 7.532, 20.575], [2.371, 5.707, 21.366], [7.428, 2.188, 23.41], [3.546, 2.186, 24.874], [3.548, 5.689, 24.875], [0.741, 5.686, 24.93], [10.094, 7.436, 24.509], [2.394, 0.406, 19.294], [9.542, 7.135, 20.818], [3.59, 7.433, 22.919], [4.783, 7.189, 16.721], [10.382, 0.659, 19.195], [8.839, 3.936, 22.927], [7.429, 5.688, 23.412], [5.988, 9.19, 24.931], [3.789, 0.161, 20.814], [2.234, 5.492, 16.925], [4.796, 8.819, 20.85], [9.566, 0.346, 16.575], [7.919, 6.683, 17.133], [6.515, 4.642, 16.262], [4.396, 0.444, 16.052], [3.87, 5.402, 15.138], [5.163, 1.028, 12.608], [0.659, 3.743, 14.684], [3.64, 7.644, 18.598], [1.639, 8.902, 14.297], [4.007, 1.517, 15.896], [6.08, 2.755, 17.369], [1.2, 4.718, 14.368], [3.591, 2.595, 15.752], [1.51, 10.041, 14.461], [8.052, 3.022, 16.382], [4.73, 7.454, 17.932], [1.16, 7.312, 19.524], [9.656, 9.574, 16.776], [5.892, 7.534, 18.568], [6.878, 3.494, 16.654], [5.441, 3.634, 20.23], [1.746, 7.755, 14.154]]}, "structure_after_r2SCAN": {"cell_angstrom": [10.5, 10.5, 30.0], "elements": "O O O Si O O Si O O Si Si Si O O Si Si O Si O Si O Si Si Si O O Si O Si O O O Si Si O O Si O O Si O O Si O O O O O O O O O O Si O Si Si O O Si O O O O O O O O Si O O O O Hf Hf O O O O O O O O Hf Hf O O Hf O O O Hf O O O O Hf Hf O O O O Hf O Hf O O O Hf O Hf Hf O O O O O Hf Hf Hf O O O Hf Hf O O Hf O Hf O O O Hf O Hf O O O O Hf O Hf O O O La O O La O C O C C O O O O O C O C O C O O", "tags": "01101111001111000100001000001101110101111011110100001100111001111000101021211221222121121211111111222211122221221211122112212211122222112112221111111111111111111111111", "positions_angstrom": [[9.99, 1.163, 5.265], [6.785, 1.264, 10.646], [4.372, 9.086, 12.836], [6.334, 0.602, 7.054], [10.228, 8.246, 9.206], [7.726, 5.434, 12.279], [8.153, 3.973, 11.741], [0.509, 9.377, 11.318], [8.33, 4.993, 7.757], [7.31, 4.896, 9.021], [0.072, 1.541, 9.06], [4.286, 8.513, 9.75], [8.349, 9.574, 10.54], [0.575, 2.583, 10.125], [10.016, 8.405, 7.645], [2.273, 7.023, 6.875], [2.165, 5.665, 5.977], [7.691, 6.774, 11.366], [5.89, 4.426, 8.341], [10.462, 2.546, 6.054], [2.137, 4.033, 8.046], [7.879, 7.685, 5.831], [3.57, 3.929, 11.624], [8.198, 4.75, 6.14], [9.816, 9.944, 7.144], [5.176, 10.099, 6.502], [4.969, 8.501, 6.724], [7.59, 0.715, 6.036], [5.951, 2.105, 11.714], [7.253, 6.314, 9.847], [8.616, 7.689, 7.269], [4.078, 4.314, 13.07], [0.643, 3.83, 11.083], [9.694, 8.678, 10.658], [2.608, 6.528, 8.4], [7.868, 3.852, 10.136], [9.007, 10.452, 5.819], [1.986, 3.526, 11.936], [3.427, 4.896, 10.307], [7.763, 0.374, 9.777], [2.728, 0.261, 11.51], [3.49, 7.952, 6.28], [5.12, 7.696, 12.372], [9.208, 7.362, 11.443], [9.066, 1.218, 9.445], [4.738, 2.922, 11.026], [8.546, 9.016, 5.068], [9.77, 3.841, 11.985], [6.987, 0.029, 8.42], [0.841, 7.789, 6.924], [8.214, 6.169, 5.298], [1.482, 3.083, 5.693], [4.495, 7.356, 10.878], [4.28, 10.364, 11.857], [6.249, 7.796, 5.986], [5.566, 3.624, 6.942], [2.266, 5.167, 9.226], [6.714, 7.86, 12.029], [1.131, 0.327, 9.22], [2.477, 4.132, 6.461], [10.492, 2.224, 7.636], [7.13, 2.943, 12.491], [4.921, 9.876, 10.426], [2.687, 8.861, 9.685], [4.987, 6.737, 13.603], [5.664, 2.043, 7.255], [4.088, 3.887, 6.314], [4.992, 8.235, 8.313], [1.77, 9.969, 10.438], [6.736, 4.058, 5.894], [0.88, 5.144, 10.124], [9.41, 3.754, 5.71], [3.75, 0.527, 22.48], [8.997, 0.485, 20.267], [2.338, 5.784, 22.965], [10.341, 2.458, 20.531], [2.404, 9.29, 20.76], [8.958, 2.285, 24.444], [8.96, 9.281, 24.445], [10.232, 9.283, 20.278], [1.222, 0.534, 22.679], [6.474, 4.035, 22.68], [0.9, 9.285, 24.491], [6.553, 2.308, 18.928], [10.254, 0.533, 24.072], [9.884, 5.838, 17.008], [2.49, 4.014, 18.975], [2.338, 9.284, 22.965], [0.292, 9.172, 17.024], [8.959, 5.785, 24.447], [10.339, 5.368, 19.964], [8.97, 4.005, 20.373], [8.332, 3.494, 18.561], [0.449, 3.22, 17.737], [8.358, 7.516, 18.969], [8.938, 8.872, 15.847], [3.358, 7.505, 20.266], [9.352, 2.091, 17.276], [9.002, 7.528, 22.487], [3.708, 9.282, 24.438], [9.002, 0.529, 22.488], [0.9, 2.285, 24.492], [1.129, 9.484, 18.84], [4.963, 6.257, 20.21], [1.046, 5.424, 17.973], [6.474, 0.536, 22.679], [3.749, 4.031, 22.481], [1.221, 4.034, 22.677], [5.002, 7.534, 24.066], [7.864, 5.916, 20.874], [7.59, 9.285, 22.972], [2.336, 2.285, 22.964], [7.686, 9.313, 20.854], [6.148, 2.284, 24.493], [5.309, 0.867, 19.235], [0.122, 2.677, 14.951], [7.717, 2.181, 20.818], [5.001, 0.533, 24.065], [10.254, 4.033, 24.071], [1.434, 2.274, 19.284], [2.89, 2.253, 20.824], [1.223, 7.533, 22.678], [6.475, 7.535, 22.681], [3.847, 4.299, 20.404], [5.002, 4.034, 24.066], [6.148, 5.783, 24.494], [8.088, 0.916, 18.494], [6.537, 7.655, 20.128], [2.513, 5.808, 20.931], [7.588, 2.285, 22.971], [3.707, 2.282, 24.435], [3.709, 5.785, 24.436], [0.902, 5.783, 24.491], [10.254, 7.533, 24.07], [2.532, 0.515, 18.858], [9.696, 7.257, 20.35], [3.751, 7.53, 22.48], [4.789, 7.458, 16.336], [10.524, 0.755, 18.74], [8.999, 4.032, 22.488], [7.589, 5.785, 22.973], [6.148, 9.286, 24.492], [3.916, 0.263, 20.372], [2.381, 5.685, 16.708], [4.945, 8.927, 20.495], [9.721, 0.422, 16.147], [8.031, 6.813, 16.65], [6.604, 4.772, 15.949], [4.398, 0.412, 15.902], [4.013, 5.386, 15.015], [5.14, 1.013, 12.616], [0.602, 3.689, 14.634], [3.725, 7.981, 18.239], [2.049, 8.599, 14.358], [3.921, 1.45, 15.735], [6.122, 2.85, 16.964], [1.084, 4.698, 14.342], [3.423, 2.497, 15.59], [1.92, 9.735, 14.548], [8.083, 3.09, 15.954], [4.794, 7.735, 17.536], [1.185, 7.405, 19.153], [9.793, 9.652, 16.326], [5.975, 7.76, 18.146], [6.937, 3.588, 16.271], [5.575, 3.707, 19.832], [2.143, 7.454, 14.182]]}, "run_times": ["melt and quench of 2 cells with the learned potential PET-MAD, 64 runs (167 atoms): 2,798 to 6,594 s each on 4 vCPUs (AMD EPYC, Intel Xeon).", "r²SCAN relaxation, 121 runs (167 atoms): 194 to 1,022 s each on 16 vCPUs (AMD EPYC, Intel Xeon).", "HSE06 single point, 4 runs (167 atoms): 457 to 934 s each on 16 vCPUs (AMD EPYC, Intel Xeon)."]}